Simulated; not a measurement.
{"formula": "Ga(NO2)(NO3)4", "space_group": "C2", "property": "effective masses", "method": {"name": "r²SCAN+rVV10 without spin–orbit coupling or phonons, as the bare bands' conductivity masses, averaged over each edge's carriers at 300 K", "program": "The DFT code and BoltzTraP2 26.3.1"}, "notes": ["A carrier's mass is the harmonic mean over directions.", "The distance to the next band is the least at one k-point, among the states within 0.1 eV of the edge.", "A density-of-states mass gives the effective density of states at 300 K, and can lie under the conductivity mass where a band isn't parabolic.", "Values are capped at 50 mₑ. A heavier mass is only rough, and the interpolation's noise can make it far too light.", "Coordinates of k are in the reciprocal axes of the conventional cell.", "The remaining notes are on the crystal's structure and ground state.", "In a crystal of molecules, the gap in r²SCAN+rVV10 was typically 35 to 45% narrower than by G₀W₀ in our tests."], "caution": "Some of these results are doubtful; see the notes after them.", "values": {"electron_mass_mₑ": 39, "electron_masses_by_direction_mₑ": {"along b": 13, "at 9° from the normal to the ab plane": "over 50", "at 9° from a": "over 50"}, "electron_density_of_states_mass_mₑ": 23, "effective_density_of_conduction_states_at_300_K_per_cm3": 2.7e+21, "conduction_bottom_at": "zone-boundary point k = (1, 0, −0.5)", "distance_to_the_next_conduction_band_eV": 0.05, "hole_mass_mₑ": "over 50", "hole_masses_by_direction_mₑ": {"at 16° from a": 30, "at 16° from the normal to the ab plane": "over 50", "along b": "over 50"}, "hole_density_of_states_mass_mₑ": 27, "effective_density_of_valence_states_at_300_K_per_cm3": 3.5e+21, "valence_top_at": "near k = (0.86, 0, −0.69)", "distance_to_the_next_valence_band_eV": 0.01}, "structure": {"cell": {"a": 13.038, "b": 5.726, "c": 8.791, "beta": 132.31}, "sites": [["Ga", "2a", 0, -0.0146, 0], ["N", "2b", 0, 0.8546, 0.5], ["N", "4c", 0.1323, 0.7071, 0.9728], ["N", "4c", 0.169, 0.2987, 0.3229], ["O", "2b", 0, 0.0497, 0.5], ["O", "2b", 0, 0.6596, 0.5], ["O", "4c", 0.0478, 0.8709, 0.8418], ["O", "4c", 0.065, 0.3261, 0.2967], ["O", "4c", 0.159, 0.1762, 0.1857], ["O", "4c", 0.1453, 0.7008, 0.1288], ["O", "4c", 0.1898, 0.5804, 0.9424], ["O", "4c", 0.2166, 0.8776, 0.5344]], "relaxed_in": "r²SCAN+rVV10", "starting_structure": "a measured one from the Crystallography Open Database"}, "ground_state": {"method": "r²SCAN+rVV10", "program": "dft", "energy_above_hull_meV_per_atom": 0, "magnetic_order": "none"}, "notes_on_the_results": {"notes": ["Electrons, whose edge lies at the zone-boundary point k = (1, 0, −0.5): 13.3 mₑ along b, 760 at 9° from the normal to the ab plane and 1500 at 9° from a, with a harmonic mean of 38.9. Their density-of-states mass, with all bands and valleys, is 22.6 mₑ. At the edge's own wavevector, the next band lies 0.11 eV higher. Among the states within 0.1 eV of the edge, that vertical distance falls to about 0.05 eV.", "The valence band comes within 0.02 eV of its top at the zone-boundary point k = (1, 0, −0.5) too.", "Holes, whose edge lies at a point near k = (0.86, 0, −0.69): 29.5 mₑ at 16° from a, 71 at 16° from the normal to the ab plane and 100 along b, with a harmonic mean of 52. Their band comes within 0.02 eV of that edge at the zone-boundary point k = (1, 0, −0.5), where the gap counts as direct. Their density-of-states mass, with all bands and valleys, is 26.9 mₑ. At the edge's own wavevector, the next band lies 0.07 eV lower. Among the states within 0.1 eV of the edge, that vertical distance falls to about 0.01 eV.", "HSE06 puts the conduction bottom near k = (0.86, 0, −0.67), so the electrons' masses may differ from these.", "The gap of these bands, 2.20 eV, is well under HSE06's with spin–orbit coupling, 3.72, so their edges may be other states than the real ones, or have other shapes.", "The remaining notes are on the crystal's structure and ground state.", "Its volume ends 5% smaller than in the measured structure from which it began. The calculation leaves out thermal and zero-point expansion."], "on_the_method": {"known_error": "We have no test on crystals of molecules or on bands as narrow as its electrons' and holes', whose masses depend strongly on the functional, and whose real carriers often hop as small polarons."}}, "run_times": {"this_property": ["r²SCAN+rVV10 single point with band energies, 4 runs (20 atoms, 45 k-points): from 9 s (bands at 42 k-points) to 31 s (bands at 320 k-points) on 16 vCPUs (AMD EPYC), summing to 75 s.", "r²SCAN+rVV10 single point with band energies (20 atoms, 45 k-points, bands at 1 k-point): 12 s on 4 vCPUs (AMD EPYC).", "BoltzTraP2, band interpolation and Boltzmann transport (20 atoms, 4 bands, 86 irreducible k-points): 4 s on 4 vCPUs (Intel Xeon).", "Together these used 21 vCPU-minutes."]}}